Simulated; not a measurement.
{"material": "amorphous Be₀.₉Ba₀.₁O₁ on 4H-SiC", "family": "amorphous insulators on GaN and silicon carbide", "design": {"channel": "4H-SiC", "host": "Be", "guest": "Ba", "share": 0.1, "nitrogen": 0}, "what": "one periodic stack of amorphous Be₀.₉Ba₀.₁O₁ and 4H-SiC(0001), with two interfaces", "formula": "Ba7Be59C120H24O78Si120", "method": "Quenched from the melt with the learned potential PET-MAD, and partly relaxed in r²SCAN with the channel's inner planes held. The barriers use this stack's line-up, HSE06 edges for the channel, and dielectric-dependent PBE0 edges for the vibrating glass. The channel is two mirrored halves, whose backs are capped with hydrogen and face each other across a gap.", "check_against_measurements": {"summary": "Barriers for holes were compared with 18 photoemission values from three groups, mostly of simple oxides on GaN. A change of insulator within one group's values was 0.63 eV off, against 1.03 eV for predicting no change, but among the metal oxides alone it was hardly better than predicting no change. Barriers for electrons failed the same check (1.6 eV off, no better than no change), and oxynitrides, the interface's own dipole and the other properties are unchecked.", "properties": {"barrier for holes": {"bar": "missed, with an error in a change of 0.63 eV, where 0.5 was allowed and predicting no change gives 1.03", "least_change_taken_as_resolved": "0.65 eV"}}, "failed": {"barrier for electrons": "an error in a change of 1.63 eV, against a bar of 0.50 and 1.60 for predicting no change"}}, "known_limit": "Against 12 measured cases on GaN and SiC, ten of this method's conduction edges were within about 0.8 eV, as often high as low. MgO's was about 3 eV too low, and that of an oxide of Al and Ti 1.5 eV too high. So a change in the barrier for electrons between insulators was no better than predicting none.", "caveats": ["By our own rule, a cell is partly crystallised if its cations' strongest Bragg peak is over half a perfect crystal's. Glassy ones have 0.15 to 0.4 of it, and some lie between.", "The hybrid's gaps of these glasses can miss those of real films by about 2 eV either way. Silica's is 9.9 eV against a measured 8.9 (Afanas'ev and Stesmans, 2000), and MgO's barriers on GaN are 2.3 eV for holes and 0.1 for electrons, against a measured 1.2 and 2.8 (Supardan and colleagues, 2019)."], "quench_ps": 14.4, "partly_crystallised": false, "strongest_bragg_peak_of_the_cations": 0.14, "barriers_ev": {"electrons": 1.909, "holes": 2.385}, "r2scan_gap_at_one_k_point_ev": 2.884, "largest_force_left_ev_angstrom": 0.077, "structure_from_learned_potential": {"lattice_angstrom": [[9.228, 5.328, 0.0], [-9.228, 5.328, 0.0], [0.0, 0.0, 45.28]], "sites_fractional": [["Si", 0.0073, 0.5113, 0.6058], ["Si", 0.1681, 0.8368, 0.6036], ["Si", 0.0012, 0.0078, 0.6057], ["Si", 0.1681, 0.335, 0.6046], ["Si", 0.3406, 0.6678, 0.6053], ["Si", 0.3328, 0.1676, 0.6023], ["Si", 0.4966, 0.4971, 0.6037], ["Si", 0.6663, 0.8385, 0.6046], ["Si", 0.4948, 0.002, 0.6054], ["Si", 0.6611, 0.3368, 0.6061], ["Si", 0.8336, 0.6782, 0.6069], ["Si", 0.8358, 0.1817, 0.6072], ["C", 0.1728, 0.6713, 0.5916], ["C", 0.3317, 0.0013, 0.5896], ["C", 0.1656, 0.1691, 0.5907], ["C", 0.3324, 0.5007, 0.5904], ["C", 0.5004, 0.8373, 0.5915], ["C", 0.4989, 0.3347, 0.5894], ["C", 0.6645, 0.6691, 0.5917], ["C", 0.8338, 0.0081, 0.5927], ["C", 0.665, 0.1704, 0.5925], ["C", 0.8347, 0.5064, 0.5939], ["C", 0.0009, 0.8394, 0.5917], ["C", 0.0035, 0.3414, 0.5919], ["Si", 0.1679, 0.667, 0.5496], ["Si", 0.3332, 0.0001, 0.5488], ["Si", 0.166, 0.1667, 0.5492], ["Si", 0.3329, 0.5, 0.5492], ["Si", 0.4999, 0.8339, 0.5496], ["Si", 0.5002, 0.3335, 0.5488], ["Si", 0.6664, 0.6669, 0.5498], ["Si", 0.8334, 0.0019, 0.5502], ["Si", 0.6664, 0.1672, 0.5503], ["Si", 0.8333, 0.5012, 0.5506], ["Si", 0.9999, 0.8345, 0.5498], ["Si", 0.0004, 0.3347, 0.5499], ["C", 0.1667, 0.5, 0.5358], ["C", 0.3333, 0.8333, 0.5358], ["C", 0.1667, 1.0, 0.5358], ["C", 0.3333, 0.3333, 0.5358], ["C", 0.5, 0.6667, 0.5358], ["C", 0.5, 0.1667, 0.5358], ["C", 0.6667, 0.5, 0.5358], ["C", 0.8333, 0.8333, 0.5358], ["C", 0.6667, 1.0, 0.5358], ["C", 0.8333, 0.3333, 0.5358], ["C", 0.0, 0.6667, 0.5358], ["C", 0.0, 0.1667, 0.5358], ["Si", 0.1667, 0.5, 0.494], ["Si", 0.3333, 0.8333, 0.494], ["Si", 0.1667, 1.0, 0.494], ["Si", 0.3333, 0.3333, 0.494], ["Si", 0.5, 0.6667, 0.494], ["Si", 0.5, 0.1667, 0.494], ["Si", 0.6667, 0.5, 0.494], ["Si", 0.8333, 0.8333, 0.494], ["Si", 0.6667, 1.0, 0.494], ["Si", 0.8333, 0.3333, 0.494], ["Si", 0.0, 0.6667, 0.494], ["Si", 0.0, 0.1667, 0.494], ["C", 0.1667, 0.6667, 0.4801], ["C", 0.3333, 0.0, 0.4801], ["C", 0.1667, 0.1667, 0.4801], ["C", 0.3333, 0.5, 0.4801], ["C", 0.5, 0.8333, 0.4801], ["C", 0.5, 0.3333, 0.4801], ["C", 0.6667, 0.6667, 0.4801], ["C", 0.8333, 0.0, 0.4801], ["C", 0.6667, 0.1667, 0.4801], ["C", 0.8333, 0.5, 0.4801], ["C", 0.0, 0.8333, 0.4801], ["C", 0.0, 0.3333, 0.4801], ["Si", 0.1667, 0.6667, 0.4384], ["Si", 0.3333, 0.0, 0.4384], ["Si", 0.1667, 0.1667, 0.4384], ["Si", 0.3333, 0.5, 0.4384], ["Si", 0.5, 0.8333, 0.4384], ["Si", 0.5, 0.3333, 0.4384], ["Si", 0.6667, 0.6667, 0.4384], ["Si", 0.8333, 0.0, 0.4384], ["Si", 0.6667, 0.1667, 0.4384], ["Si", 0.8333, 0.5, 0.4384], ["Si", 0.0, 0.8333, 0.4384], ["Si", 0.0, 0.3333, 0.4384], ["C", 1.0, 0.5, 0.4246], ["C", 0.1667, 0.8333, 0.4246], ["C", 0.0, 0.0, 0.4246], ["C", 0.1667, 0.3333, 0.4246], ["C", 0.3333, 0.6667, 0.4246], ["C", 0.3333, 0.1667, 0.4246], ["C", 0.5, 0.5, 0.4246], ["C", 0.6667, 0.8333, 0.4246], ["C", 0.5, 1.0, 0.4246], ["C", 0.6667, 0.3333, 0.4246], ["C", 0.8333, 0.6667, 0.4246], ["C", 0.8333, 0.1667, 0.4246], ["Si", 1.0, 0.5, 0.3828], ["Si", 0.1667, 0.8333, 0.3828], ["Si", 0.0, 0.0, 0.3828], ["Si", 0.1667, 0.3333, 0.3828], ["Si", 0.3333, 0.6667, 0.3828], ["Si", 0.3333, 0.1667, 0.3828], ["Si", 0.5, 0.5, 0.3828], ["Si", 0.6667, 0.8333, 0.3828], ["Si", 0.5, 1.0, 0.3828], ["Si", 0.6667, 0.3333, 0.3828], ["Si", 0.8333, 0.6667, 0.3828], ["Si", 0.8333, 0.1667, 0.3828], ["C", 0.1667, 0.6667, 0.3689], ["C", 0.3333, 0.0, 0.3689], ["C", 0.1667, 0.1667, 0.3689], ["C", 0.3333, 0.5, 0.3689], ["C", 0.5, 0.8333, 0.3689], ["C", 0.5, 0.3333, 0.3689], ["C", 0.6667, 0.6667, 0.3689], ["C", 0.8333, 0.0, 0.3689], ["C", 0.6667, 0.1667, 0.3689], ["C", 0.8333, 0.5, 0.3689], ["C", 0.0, 0.8333, 0.3689], ["C", 0.0, 0.3333, 0.3689], ["H", 0.1667, 0.6667, 0.3452], ["H", 0.3333, 0.0, 0.3452], ["H", 0.1667, 0.1667, 0.3452], ["H", 0.3333, 0.5, 0.3452], ["H", 0.5, 0.8333, 0.3452], ["H", 0.5, 0.3333, 0.3452], ["H", 0.6667, 0.6667, 0.3452], ["H", 0.8333, 0.0, 0.3452], ["H", 0.6667, 0.1667, 0.3452], ["H", 0.8333, 0.5, 0.3452], ["H", 0.0, 0.8333, 0.3452], ["H", 0.0, 0.3333, 0.3452], ["Si", 0.9967, 0.494, 0.9993], ["Si", 0.1646, 0.8357, 0.9998], ["Si", 0.0006, 0.9999, 0.0011], ["Si", 0.1658, 0.335, 0.9992], ["Si", 0.3344, 0.6712, 0.9995], ["Si", 0.3349, 0.1677, 0.0007], ["Si", 0.5033, 0.5056, 0.9978], ["Si", 0.6638, 0.8329, 0.0004], ["Si", 0.5055, 0.0039, 0.0026], ["Si", 0.6678, 0.3319, 0.0003], ["Si", 0.8374, 0.6641, 0.0001], ["Si", 0.8378, 0.1688, 0.9994], ["C", 0.1639, 0.6661, 0.0121], ["C", 0.3341, 0.9997, 0.014], ["C", 0.1681, 0.1683, 0.014], ["C", 0.3352, 0.5031, 0.0125], ["C", 0.5, 0.8343, 0.0151], ["C", 0.5016, 0.3361, 0.0126], ["C", 0.6707, 0.6687, 0.013], ["C", 0.8323, 0.9994, 0.0132], ["C", 0.6711, 0.1695, 0.0147], ["C", 0.8328, 0.4975, 0.0141], ["C", 0.9992, 0.8322, 0.0147], ["C", 0.0005, 0.3335, 0.0147], ["Si", 0.1659, 0.6662, 0.055], ["Si", 0.3329, 0.9996, 0.0558], ["Si", 0.167, 0.1673, 0.0556], ["Si", 0.3337, 0.5005, 0.0548], ["Si", 0.4999, 0.8331, 0.0562], ["Si", 0.5002, 0.3342, 0.0551], ["Si", 0.6675, 0.6671, 0.0552], ["Si", 0.8331, 1.0, 0.0554], ["Si", 0.6681, 0.1677, 0.056], ["Si", 0.8332, 0.4993, 0.0557], ["Si", 0.9996, 0.8329, 0.0559], ["Si", 1.0, 0.3335, 0.0557], ["C", 0.1667, 0.5, 0.0694], ["C", 0.3333, 0.8333, 0.0694], ["C", 0.1667, 1.0, 0.0694], ["C", 0.3333, 0.3333, 0.0694], ["C", 0.5, 0.6667, 0.0694], ["C", 0.5, 0.1667, 0.0694], ["C", 0.6667, 0.5, 0.0694], ["C", 0.8333, 0.8333, 0.0694], ["C", 0.6667, 1.0, 0.0694], ["C", 0.8333, 0.3333, 0.0694], ["C", 0.0, 0.6667, 0.0694], ["C", 0.0, 0.1667, 0.0694], ["Si", 0.1667, 0.5, 0.1112], ["Si", 0.3333, 0.8333, 0.1112], ["Si", 0.1667, 1.0, 0.1112], ["Si", 0.3333, 0.3333, 0.1112], ["Si", 0.5, 0.6667, 0.1112], ["Si", 0.5, 0.1667, 0.1112], ["Si", 0.6667, 0.5, 0.1112], ["Si", 0.8333, 0.8333, 0.1112], ["Si", 0.6667, 1.0, 0.1112], ["Si", 0.8333, 0.3333, 0.1112], ["Si", 0.0, 0.6667, 0.1112], ["Si", 0.0, 0.1667, 0.1112], ["C", 0.1667, 0.6667, 0.1251], ["C", 0.3333, 0.0, 0.1251], ["C", 0.1667, 0.1667, 0.1251], ["C", 0.3333, 0.5, 0.1251], ["C", 0.5, 0.8333, 0.1251], ["C", 0.5, 0.3333, 0.1251], ["C", 0.6667, 0.6667, 0.1251], ["C", 0.8333, 0.0, 0.1251], ["C", 0.6667, 0.1667, 0.1251], ["C", 0.8333, 0.5, 0.1251], ["C", 0.0, 0.8333, 0.1251], ["C", 0.0, 0.3333, 0.1251], ["Si", 0.1667, 0.6667, 0.1668], ["Si", 0.3333, 0.0, 0.1668], ["Si", 0.1667, 0.1667, 0.1668], ["Si", 0.3333, 0.5, 0.1668], ["Si", 0.5, 0.8333, 0.1668], ["Si", 0.5, 0.3333, 0.1668], ["Si", 0.6667, 0.6667, 0.1668], ["Si", 0.8333, 0.0, 0.1668], ["Si", 0.6667, 0.1667, 0.1668], ["Si", 0.8333, 0.5, 0.1668], ["Si", 0.0, 0.8333, 0.1668], ["Si", 0.0, 0.3333, 0.1668], ["C", 1.0, 0.5, 0.1806], ["C", 0.1667, 0.8333, 0.1806], ["C", 0.0, 0.0, 0.1806], ["C", 0.1667, 0.3333, 0.1806], ["C", 0.3333, 0.6667, 0.1806], ["C", 0.3333, 0.1667, 0.1806], ["C", 0.5, 0.5, 0.1806], ["C", 0.6667, 0.8333, 0.1806], ["C", 0.5, 1.0, 0.1806], ["C", 0.6667, 0.3333, 0.1806], ["C", 0.8333, 0.6667, 0.1806], ["C", 0.8333, 0.1667, 0.1806], ["Si", 1.0, 0.5, 0.2224], ["Si", 0.1667, 0.8333, 0.2224], ["Si", 0.0, 0.0, 0.2224], ["Si", 0.1667, 0.3333, 0.2224], ["Si", 0.3333, 0.6667, 0.2224], ["Si", 0.3333, 0.1667, 0.2224], ["Si", 0.5, 0.5, 0.2224], ["Si", 0.6667, 0.8333, 0.2224], ["Si", 0.5, 1.0, 0.2224], ["Si", 0.6667, 0.3333, 0.2224], ["Si", 0.8333, 0.6667, 0.2224], ["Si", 0.8333, 0.1667, 0.2224], ["C", 0.1667, 0.6667, 0.2364], ["C", 0.3333, 0.0, 0.2364], ["C", 0.1667, 0.1667, 0.2364], ["C", 0.3333, 0.5, 0.2364], ["C", 0.5, 0.8333, 0.2364], ["C", 0.5, 0.3333, 0.2364], ["C", 0.6667, 0.6667, 0.2364], ["C", 0.8333, 0.0, 0.2364], ["C", 0.6667, 0.1667, 0.2364], ["C", 0.8333, 0.5, 0.2364], ["C", 0.0, 0.8333, 0.2364], ["C", 0.0, 0.3333, 0.2364], ["H", 0.1667, 0.6667, 0.26], ["H", 0.3333, 0.0, 0.26], ["H", 0.1667, 0.1667, 0.26], ["H", 0.3333, 0.5, 0.26], ["H", 0.5, 0.8333, 0.26], ["H", 0.5, 0.3333, 0.26], ["H", 0.6667, 0.6667, 0.26], ["H", 0.8333, 0.0, 0.26], ["H", 0.6667, 0.1667, 0.26], ["H", 0.8333, 0.5, 0.26], ["H", 0.0, 0.8333, 0.26], ["H", 0.0, 0.3333, 0.26], ["O", 0.2235, 0.7441, 0.7779], ["Ba", 0.9876, 0.8621, 0.7721], ["Be", 0.7908, 0.9709, 0.8511], ["O", 0.3267, 0.1485, 0.9648], ["Be", 0.0027, 0.3061, 0.9499], ["Be", 0.1235, 0.7309, 0.8976], ["Be", 0.7944, 0.9949, 0.7475], ["O", 0.1966, 0.304, 0.7491], ["O", 0.1969, 0.0599, 0.9206], ["O", 0.5191, 0.7556, 0.693], ["O", 0.8539, 0.1756, 0.9634], ["O", 0.2436, 0.1516, 0.8194], ["Be", 0.5331, 0.9461, 0.7441], ["O", 0.0643, 0.9109, 0.7125], ["O", 0.08, 0.4371, 0.8612], ["O", 0.6309, 0.3376, 0.6414], ["Ba", 0.71, 0.5462, 0.6894], ["O", 0.0808, 0.4492, 0.774], ["Be", 0.9967, 0.5174, 0.85], ["O", 0.7503, 0.6041, 0.8744], ["Be", 0.8799, 0.5272, 0.7505], ["Be", 0.1349, 0.9416, 0.8965], ["Be", 0.2027, 0.5388, 0.8402], ["Be", 0.2167, 0.0639, 0.7061], ["O", 0.5551, 0.1921, 0.7626], ["O", 0.255, 0.8888, 0.8909], ["Be", 0.4748, 0.3145, 0.6528], ["Be", 0.3347, 0.7266, 0.758], ["Be", 0.8216, 0.476, 0.9493], ["Be", 0.1636, 0.4404, 0.7438], ["Be", 0.0752, 0.1267, 0.8712], ["O", 0.0258, 0.5336, 0.6429], ["O", 0.3256, 0.5212, 0.8283], ["O", 0.81, 0.8583, 0.6887], ["O", 0.1557, 0.6346, 0.9182], ["O", 0.4675, 0.3191, 0.687], ["Be", 0.5333, 0.9322, 0.8401], ["Be", 0.1182, 0.1725, 0.6589], ["O", 0.9126, 0.7166, 0.8239], ["O", 0.8059, 0.2186, 0.7878], ["O", 0.0443, 0.3489, 0.7176], ["O", 0.3112, 0.0144, 0.6856], ["Be", 0.0403, 0.7561, 0.7112], ["Be", 0.5627, 0.3287, 0.7766], ["O", 0.9181, 0.0974, 0.8665], ["O", 0.1737, 0.1839, 0.6913], ["O", 0.3432, 0.4779, 0.6884], ["O", 0.4472, 0.8528, 0.9201], ["O", 0.6908, 0.0645, 0.7377], ["Be", 0.3348, 0.4822, 0.6543], ["O", 0.8564, 0.6458, 0.9636], ["O", 0.4965, 0.8279, 0.7657], ["Be", 0.3214, 0.2758, 0.7516], ["Be", 0.6712, 0.8113, 0.7079], ["Ba", 0.0879, 0.258, 0.8058], ["O", 0.2986, 0.1304, 0.7383], ["Be", 0.5043, 0.863, 0.9522], ["Be", 0.1606, 0.0168, 0.9534], ["O", 0.9196, 0.5427, 0.7835], ["Be", 0.9988, 0.7578, 0.946], ["Be", 0.9103, 0.3757, 0.7757], ["Ba", 0.6115, 0.1425, 0.6856], ["O", 0.6369, 0.8261, 0.9637], ["Be", 0.0724, 0.2213, 0.7246], ["O", 0.2177, 0.8842, 0.8324], ["Be", 0.917, 0.3697, 0.7148], ["O", 0.8506, 0.3897, 0.6869], ["O", 0.1027, 0.9975, 0.8666], ["O", 0.3361, 0.1595, 0.6386], ["O", 0.1869, 0.2799, 0.88], ["Ba", 0.8523, 0.9872, 0.9231], ["Be", 0.0101, 0.4901, 0.9237], ["O", 0.5288, 0.016, 0.9663], ["O", 0.8265, 0.365, 0.7433], ["O", 0.651, 0.4545, 0.8002], ["Be", 0.75, 0.0643, 0.8003], ["O", 0.666, 0.8378, 0.6413], ["O", 0.9147, 0.6488, 0.7301], ["Be", 0.5174, 0.7582, 0.6591], ["O", 0.9969, 0.021, 0.6426], ["O", 0.7448, 0.8128, 0.8579], ["Be", 0.3534, 0.1363, 0.9306], ["O", 0.3548, 0.7088, 0.9639], ["O", 0.6434, 0.7161, 0.9144], ["O", 0.0035, 0.3385, 0.9157], ["O", 0.4017, 0.9491, 0.7299], ["Be", 0.4284, 0.9677, 0.902], ["Be", 0.8124, 0.7169, 0.848], ["Be", 0.593, 0.671, 0.9451], ["O", 0.1458, 0.3349, 0.9641], ["O", 0.9713, 0.471, 0.9629], ["O", 0.4667, 0.3898, 0.7649], ["Be", 0.0562, 0.7346, 0.8388], ["O", 0.0124, 0.9943, 0.9653], ["O", 0.8612, 0.4912, 0.9158], ["O", 0.483, 0.9972, 0.8653], ["O", 0.1477, 0.8511, 0.9635], ["O", 0.0212, 0.6544, 0.8701], ["O", 0.4643, 0.9916, 0.6408], ["O", 0.1788, 0.8367, 0.64], ["Ba", 0.4236, 0.367, 0.8532], ["Be", 0.2706, 0.781, 0.8115], ["Be", 0.2904, 0.8849, 0.7036], ["O", 0.3669, 0.6523, 0.6417], ["O", 0.5206, 0.5299, 0.9625], ["Be", 0.3039, 0.7176, 0.9316], ["O", 0.5635, 0.6614, 0.7945], ["Be", 0.3793, 0.6113, 0.7077], ["O", 0.9474, 0.0606, 0.7317], ["Be", 0.5593, 0.5203, 0.786], ["Be", 0.6949, 0.7049, 0.8852], ["O", 0.2967, 0.6018, 0.7357], ["Be", 0.7097, 0.1991, 0.7579], ["Be", 0.9411, 0.9472, 0.7097], ["O", 0.8487, 0.2268, 0.6423], ["O", 0.1541, 0.7331, 0.6935], ["O", 0.4706, 0.4671, 0.6396], ["Be", 0.3195, 0.9183, 0.86], ["Be", 0.0969, 0.3517, 0.8874], ["Be", 0.3314, 0.3283, 0.693], ["O", 0.7843, 0.9621, 0.7829], ["Be", 0.8835, 0.6177, 0.893], ["Be", 0.1862, 0.019, 0.8375], ["Be", 0.3185, 0.0015, 0.6522], ["Be", 0.8307, 0.8576, 0.6551], ["Be", 0.8166, 0.5195, 0.8123], ["O", 0.4184, 0.7963, 0.8241], ["O", 0.6731, 0.3233, 0.9631], ["Be", 0.9138, 0.378, 0.6585], ["Be", 0.1204, 0.6964, 0.6603], ["O", 0.836, 0.7159, 0.6421], ["O", 0.9997, 0.7825, 0.9125], ["O", 0.1811, 0.329, 0.6413], ["Be", 0.6269, 0.7996, 0.7718], ["O", 0.1277, 0.6213, 0.8243], ["O", 0.7047, 0.8081, 0.7402], ["O", 0.6958, 0.0183, 0.8328], ["Ba", 0.7531, 0.2478, 0.8736], ["Be", 0.4435, 0.665, 0.814], ["Be", 0.0924, 0.5915, 0.7878], ["O", 0.8436, 0.4341, 0.8371], ["Be", 0.4139, 0.0907, 0.7451], ["Be", 0.5734, 0.1629, 0.9488], ["O", 0.4891, 0.1321, 0.9191]]}, "structure_after_r2scan": {"lattice_angstrom": [[9.228, 5.328, 0.0], [-9.228, 5.328, 0.0], [0.0, 0.0, 45.28]], "sites_fractional": [["Si", 0.0057, 0.5077, 0.6056], ["Si", 0.1673, 0.8336, 0.6038], ["Si", 0.0002, 0.0044, 0.6057], ["Si", 0.167, 0.3316, 0.6047], ["Si", 0.3397, 0.6649, 0.6054], ["Si", 0.3322, 0.1646, 0.6027], ["Si", 0.4963, 0.4945, 0.604], ["Si", 0.6655, 0.8354, 0.6048], ["Si", 0.4948, 0.9994, 0.6054], ["Si", 0.6608, 0.3338, 0.6061], ["Si", 0.8331, 0.6751, 0.6066], ["Si", 0.8348, 0.178, 0.607], ["C", 0.1719, 0.6685, 0.5916], ["C", 0.3312, 0.9988, 0.5897], ["C", 0.1653, 0.1664, 0.5908], ["C", 0.3318, 0.4981, 0.5906], ["C", 0.4999, 0.8347, 0.5916], ["C", 0.4984, 0.3322, 0.5896], ["C", 0.6638, 0.6665, 0.5916], ["C", 0.833, 0.0052, 0.5928], ["C", 0.6646, 0.1678, 0.5924], ["C", 0.8339, 0.5038, 0.5937], ["C", 0.0007, 0.8368, 0.5916], ["C", 0.0028, 0.3385, 0.5919], ["Si", 0.1679, 0.6666, 0.5497], ["Si", 0.333, 0.9997, 0.5489], ["Si", 0.166, 0.1662, 0.5493], ["Si", 0.3327, 0.4995, 0.5493], ["Si", 0.4998, 0.8335, 0.5497], ["Si", 0.4999, 0.333, 0.5489], ["Si", 0.666, 0.6662, 0.5498], ["Si", 0.8331, 0.0013, 0.5503], ["Si", 0.6661, 0.1666, 0.5503], ["Si", 0.8331, 0.5006, 0.5506], ["Si", 0.0, 0.8342, 0.5498], ["Si", 0.0005, 0.3343, 0.5499], ["C", 0.1667, 0.5, 0.5358], ["C", 0.3333, 0.8333, 0.5358], ["C", 0.1667, 1.0, 0.5358], ["C", 0.3333, 0.3333, 0.5358], ["C", 0.5, 0.6667, 0.5358], ["C", 0.5, 0.1667, 0.5358], ["C", 0.6667, 0.5, 0.5358], ["C", 0.8333, 0.8333, 0.5358], ["C", 0.6667, 1.0, 0.5358], ["C", 0.8333, 0.3333, 0.5358], ["C", 0.0, 0.6667, 0.5358], ["C", 0.0, 0.1667, 0.5358], ["Si", 0.1667, 0.5, 0.494], ["Si", 0.3333, 0.8333, 0.494], ["Si", 0.1667, 1.0, 0.494], ["Si", 0.3333, 0.3333, 0.494], ["Si", 0.5, 0.6667, 0.494], ["Si", 0.5, 0.1667, 0.494], ["Si", 0.6667, 0.5, 0.494], ["Si", 0.8333, 0.8333, 0.494], ["Si", 0.6667, 1.0, 0.494], ["Si", 0.8333, 0.3333, 0.494], ["Si", 0.0, 0.6667, 0.494], ["Si", 0.0, 0.1667, 0.494], ["C", 0.1667, 0.6667, 0.4801], ["C", 0.3333, 0.0, 0.4801], ["C", 0.1667, 0.1667, 0.4801], ["C", 0.3333, 0.5, 0.4801], ["C", 0.5, 0.8333, 0.4801], ["C", 0.5, 0.3333, 0.4801], ["C", 0.6667, 0.6667, 0.4801], ["C", 0.8333, 0.0, 0.4801], ["C", 0.6667, 0.1667, 0.4801], ["C", 0.8333, 0.5, 0.4801], ["C", 0.0, 0.8333, 0.4801], ["C", 0.0, 0.3333, 0.4801], ["Si", 0.1667, 0.6667, 0.4384], ["Si", 0.3333, 0.0, 0.4384], ["Si", 0.1667, 0.1667, 0.4384], ["Si", 0.3333, 0.5, 0.4384], ["Si", 0.5, 0.8333, 0.4384], ["Si", 0.5, 0.3333, 0.4384], ["Si", 0.6667, 0.6667, 0.4384], ["Si", 0.8333, 0.0, 0.4384], ["Si", 0.6667, 0.1667, 0.4384], ["Si", 0.8333, 0.5, 0.4384], ["Si", 0.0, 0.8333, 0.4384], ["Si", 0.0, 0.3333, 0.4384], ["C", 1.0, 0.5, 0.4246], ["C", 0.1667, 0.8333, 0.4246], ["C", 0.0, 0.0, 0.4246], ["C", 0.1667, 0.3333, 0.4246], ["C", 0.3333, 0.6667, 0.4246], ["C", 0.3333, 0.1667, 0.4246], ["C", 0.5, 0.5, 0.4246], ["C", 0.6667, 0.8333, 0.4246], ["C", 0.5, 1.0, 0.4246], ["C", 0.6667, 0.3333, 0.4246], ["C", 0.8333, 0.6667, 0.4246], ["C", 0.8333, 0.1667, 0.4246], ["Si", 1.0, 0.5, 0.3828], ["Si", 0.1667, 0.8333, 0.3828], ["Si", 0.0, 0.0, 0.3828], ["Si", 0.1667, 0.3333, 0.3828], ["Si", 0.3333, 0.6667, 0.3828], ["Si", 0.3333, 0.1667, 0.3828], ["Si", 0.5, 0.5, 0.3828], ["Si", 0.6667, 0.8333, 0.3828], ["Si", 0.5, 1.0, 0.3828], ["Si", 0.6667, 0.3333, 0.3828], ["Si", 0.8333, 0.6667, 0.3828], ["Si", 0.8333, 0.1667, 0.3828], ["C", 0.1667, 0.6667, 0.3689], ["C", 0.3333, 0.0, 0.3689], ["C", 0.1667, 0.1667, 0.3689], ["C", 0.3333, 0.5, 0.3689], ["C", 0.5, 0.8333, 0.3689], ["C", 0.5, 0.3333, 0.3689], ["C", 0.6667, 0.6667, 0.3689], ["C", 0.8333, 0.0, 0.3689], ["C", 0.6667, 0.1667, 0.3689], ["C", 0.8333, 0.5, 0.3689], ["C", 0.0, 0.8333, 0.3689], ["C", 0.0, 0.3333, 0.3689], ["H", 0.1667, 0.6667, 0.3452], ["H", 0.3333, 0.0, 0.3452], ["H", 0.1667, 0.1667, 0.3452], ["H", 0.3333, 0.5, 0.3452], ["H", 0.5, 0.8333, 0.3452], ["H", 0.5, 0.3333, 0.3452], ["H", 0.6667, 0.6667, 0.3452], ["H", 0.8333, 0.0, 0.3452], ["H", 0.6667, 0.1667, 0.3452], ["H", 0.8333, 0.5, 0.3452], ["H", 0.0, 0.8333, 0.3452], ["H", 0.0, 0.3333, 0.3452], ["Si", 0.9962, 0.4917, 0.9995], ["Si", 0.1637, 0.8325, 0.0], ["Si", 0.0004, 0.9974, 0.0012], ["Si", 0.1658, 0.3326, 0.9994], ["Si", 0.3336, 0.6684, 0.9998], ["Si", 0.3336, 0.1649, 0.0005], ["Si", 0.5022, 0.503, 0.9979], ["Si", 0.6633, 0.8305, 0.0006], ["Si", 0.5045, 0.0011, 0.0025], ["Si", 0.666, 0.3289, 0.0003], ["Si", 0.8362, 0.6614, 0.0001], ["Si", 0.8373, 0.1658, 0.9995], ["C", 0.1634, 0.6638, 0.0123], ["C", 0.3336, 0.9975, 0.0139], ["C", 0.1679, 0.1662, 0.014], ["C", 0.3346, 0.5009, 0.0127], ["C", 0.4995, 0.8323, 0.0151], ["C", 0.5003, 0.3335, 0.0125], ["C", 0.67, 0.6664, 0.0131], ["C", 0.832, 0.9971, 0.0133], ["C", 0.6704, 0.167, 0.0146], ["C", 0.8317, 0.4949, 0.0141], ["C", 0.9984, 0.8299, 0.0147], ["C", 0.0002, 0.3314, 0.0147], ["Si", 0.1657, 0.6657, 0.055], ["Si", 0.3328, 0.9991, 0.0557], ["Si", 0.167, 0.167, 0.0555], ["Si", 0.3335, 0.5001, 0.0548], ["Si", 0.4999, 0.8329, 0.0561], ["Si", 0.4998, 0.3337, 0.055], ["Si", 0.6676, 0.6668, 0.0552], ["Si", 0.833, 0.9995, 0.0554], ["Si", 0.6681, 0.1673, 0.0559], ["Si", 0.8329, 0.4987, 0.0556], ["Si", 0.9993, 0.8323, 0.0559], ["Si", 0.9998, 0.333, 0.0556], ["C", 0.1667, 0.5, 0.0694], ["C", 0.3333, 0.8333, 0.0694], ["C", 0.1667, 1.0, 0.0694], ["C", 0.3333, 0.3333, 0.0694], ["C", 0.5, 0.6667, 0.0694], ["C", 0.5, 0.1667, 0.0694], ["C", 0.6667, 0.5, 0.0694], ["C", 0.8333, 0.8333, 0.0694], ["C", 0.6667, 1.0, 0.0694], ["C", 0.8333, 0.3333, 0.0694], ["C", 0.0, 0.6667, 0.0694], ["C", 0.0, 0.1667, 0.0694], ["Si", 0.1667, 0.5, 0.1112], ["Si", 0.3333, 0.8333, 0.1112], ["Si", 0.1667, 1.0, 0.1112], ["Si", 0.3333, 0.3333, 0.1112], ["Si", 0.5, 0.6667, 0.1112], ["Si", 0.5, 0.1667, 0.1112], ["Si", 0.6667, 0.5, 0.1112], ["Si", 0.8333, 0.8333, 0.1112], ["Si", 0.6667, 1.0, 0.1112], ["Si", 0.8333, 0.3333, 0.1112], ["Si", 0.0, 0.6667, 0.1112], ["Si", 0.0, 0.1667, 0.1112], ["C", 0.1667, 0.6667, 0.1251], ["C", 0.3333, 0.0, 0.1251], ["C", 0.1667, 0.1667, 0.1251], ["C", 0.3333, 0.5, 0.1251], ["C", 0.5, 0.8333, 0.1251], ["C", 0.5, 0.3333, 0.1251], ["C", 0.6667, 0.6667, 0.1251], ["C", 0.8333, 0.0, 0.1251], ["C", 0.6667, 0.1667, 0.1251], ["C", 0.8333, 0.5, 0.1251], ["C", 0.0, 0.8333, 0.1251], ["C", 0.0, 0.3333, 0.1251], ["Si", 0.1667, 0.6667, 0.1668], ["Si", 0.3333, 0.0, 0.1668], ["Si", 0.1667, 0.1667, 0.1668], ["Si", 0.3333, 0.5, 0.1668], ["Si", 0.5, 0.8333, 0.1668], ["Si", 0.5, 0.3333, 0.1668], ["Si", 0.6667, 0.6667, 0.1668], ["Si", 0.8333, 0.0, 0.1668], ["Si", 0.6667, 0.1667, 0.1668], ["Si", 0.8333, 0.5, 0.1668], ["Si", 0.0, 0.8333, 0.1668], ["Si", 0.0, 0.3333, 0.1668], ["C", 1.0, 0.5, 0.1806], ["C", 0.1667, 0.8333, 0.1806], ["C", 0.0, 0.0, 0.1806], ["C", 0.1667, 0.3333, 0.1806], ["C", 0.3333, 0.6667, 0.1806], ["C", 0.3333, 0.1667, 0.1806], ["C", 0.5, 0.5, 0.1806], ["C", 0.6667, 0.8333, 0.1806], ["C", 0.5, 1.0, 0.1806], ["C", 0.6667, 0.3333, 0.1806], ["C", 0.8333, 0.6667, 0.1806], ["C", 0.8333, 0.1667, 0.1806], ["Si", 1.0, 0.5, 0.2224], ["Si", 0.1667, 0.8333, 0.2224], ["Si", 0.0, 0.0, 0.2224], ["Si", 0.1667, 0.3333, 0.2224], ["Si", 0.3333, 0.6667, 0.2224], ["Si", 0.3333, 0.1667, 0.2224], ["Si", 0.5, 0.5, 0.2224], ["Si", 0.6667, 0.8333, 0.2224], ["Si", 0.5, 1.0, 0.2224], ["Si", 0.6667, 0.3333, 0.2224], ["Si", 0.8333, 0.6667, 0.2224], ["Si", 0.8333, 0.1667, 0.2224], ["C", 0.1667, 0.6667, 0.2364], ["C", 0.3333, 0.0, 0.2364], ["C", 0.1667, 0.1667, 0.2364], ["C", 0.3333, 0.5, 0.2364], ["C", 0.5, 0.8333, 0.2364], ["C", 0.5, 0.3333, 0.2364], ["C", 0.6667, 0.6667, 0.2364], ["C", 0.8333, 0.0, 0.2364], ["C", 0.6667, 0.1667, 0.2364], ["C", 0.8333, 0.5, 0.2364], ["C", 0.0, 0.8333, 0.2364], ["C", 0.0, 0.3333, 0.2364], ["H", 0.1667, 0.6667, 0.26], ["H", 0.3333, 0.0, 0.26], ["H", 0.1667, 0.1667, 0.26], ["H", 0.3333, 0.5, 0.26], ["H", 0.5, 0.8333, 0.26], ["H", 0.5, 0.3333, 0.26], ["H", 0.6667, 0.6667, 0.26], ["H", 0.8333, 0.0, 0.26], ["H", 0.6667, 0.1667, 0.26], ["H", 0.8333, 0.5, 0.26], ["H", 0.0, 0.8333, 0.26], ["H", 0.0, 0.3333, 0.26], ["O", 0.2216, 0.7262, 0.7784], ["Ba", 0.9719, 0.8392, 0.7721], ["Be", 0.788, 0.9527, 0.8508], ["O", 0.3251, 0.1436, 0.9644], ["Be", 0.0041, 0.293, 0.95], ["Be", 0.121, 0.716, 0.8979], ["Be", 0.7942, 0.9822, 0.7479], ["O", 0.1971, 0.2904, 0.7488], ["O", 0.1927, 0.0458, 0.9203], ["O", 0.5187, 0.7433, 0.6934], ["O", 0.8543, 0.1695, 0.9635], ["O", 0.2446, 0.1343, 0.8194], ["Be", 0.5313, 0.931, 0.7441], ["O", 0.0635, 0.8973, 0.7127], ["O", 0.0784, 0.4187, 0.8614], ["O", 0.6316, 0.333, 0.6415], ["Ba", 0.7169, 0.5382, 0.6876], ["O", 0.0792, 0.4315, 0.7743], ["Be", 0.9949, 0.4988, 0.8506], ["O", 0.7461, 0.5867, 0.875], ["Be", 0.8776, 0.5107, 0.7509], ["Be", 0.1313, 0.926, 0.8965], ["Be", 0.2002, 0.5185, 0.8402], ["Be", 0.2167, 0.0527, 0.7065], ["O", 0.5529, 0.1763, 0.7637], ["O", 0.2524, 0.8743, 0.8909], ["Be", 0.475, 0.3089, 0.653], ["Be", 0.3331, 0.7103, 0.7586], ["Be", 0.8198, 0.4671, 0.9495], ["Be", 0.163, 0.4255, 0.7439], ["Be", 0.0716, 0.1091, 0.8711], ["O", 0.0245, 0.528, 0.6428], ["O", 0.3246, 0.5023, 0.8285], ["O", 0.81, 0.8496, 0.6889], ["O", 0.1563, 0.622, 0.9185], ["O", 0.4691, 0.3137, 0.6872], ["Be", 0.5302, 0.9172, 0.8402], ["Be", 0.1183, 0.1656, 0.6588], ["O", 0.9083, 0.6954, 0.8243], ["O", 0.8036, 0.2023, 0.7879], ["O", 0.0428, 0.3346, 0.7177], ["O", 0.3124, 0.006, 0.6858], ["Be", 0.0418, 0.7432, 0.7117], ["Be", 0.5587, 0.3111, 0.7782], ["O", 0.9141, 0.0795, 0.8667], ["O", 0.1731, 0.1731, 0.6914], ["O", 0.3383, 0.4672, 0.6883], ["O", 0.4475, 0.8449, 0.9201], ["O", 0.6896, 0.0496, 0.738], ["Be", 0.3323, 0.4743, 0.6544], ["O", 0.8544, 0.6422, 0.9636], ["O", 0.4954, 0.8136, 0.7659], ["Be", 0.3202, 0.2605, 0.7522], ["Be", 0.6708, 0.7991, 0.7083], ["Ba", 0.0863, 0.2368, 0.805], ["O", 0.2982, 0.1167, 0.7385], ["Be", 0.5031, 0.8579, 0.9525], ["Be", 0.1585, 0.0079, 0.9535], ["O", 0.9172, 0.524, 0.7839], ["Be", 0.9976, 0.7484, 0.9462], ["Be", 0.9087, 0.3585, 0.7758], ["Ba", 0.6146, 0.1343, 0.6855], ["O", 0.6364, 0.8218, 0.9638], ["Be", 0.0727, 0.208, 0.7242], ["O", 0.2133, 0.8642, 0.8326], ["Be", 0.9174, 0.3581, 0.7149], ["O", 0.8531, 0.3814, 0.6871], ["O", 0.0989, 0.9797, 0.8662], ["O", 0.3358, 0.1551, 0.639], ["O", 0.1833, 0.2613, 0.8805], ["Ba", 0.8523, 0.9791, 0.9237], ["Be", 0.0094, 0.4782, 0.9245], ["O", 0.5279, 0.0116, 0.9661], ["O", 0.8248, 0.3491, 0.7433], ["O", 0.6498, 0.4386, 0.8013], ["Be", 0.749, 0.0489, 0.8006], ["O", 0.6652, 0.8326, 0.6416], ["O", 0.916, 0.634, 0.7305], ["Be", 0.5163, 0.7502, 0.6593], ["O", 0.9961, 0.0164, 0.6426], ["O", 0.7421, 0.7947, 0.8574], ["Be", 0.3491, 0.1268, 0.9304], ["O", 0.3542, 0.7053, 0.9642], ["O", 0.6485, 0.7105, 0.9148], ["O", 0.003, 0.3258, 0.9161], ["O", 0.4014, 0.9364, 0.7299], ["Be", 0.425, 0.9573, 0.9019], ["Be", 0.8065, 0.6961, 0.8481], ["Be", 0.595, 0.6668, 0.9455], ["O", 0.1484, 0.331, 0.9643], ["O", 0.9692, 0.468, 0.9632], ["O", 0.462, 0.3719, 0.7669], ["Be", 0.0528, 0.7163, 0.8391], ["O", 0.0127, 0.9913, 0.9654], ["O", 0.8592, 0.4768, 0.9159], ["O", 0.4798, 0.9856, 0.8649], ["O", 0.1459, 0.8456, 0.9636], ["O", 0.0196, 0.6374, 0.8704], ["O", 0.4647, 0.988, 0.6408], ["O", 0.1787, 0.832, 0.6402], ["Ba", 0.421, 0.3462, 0.854], ["Be", 0.2675, 0.7619, 0.8119], ["Be", 0.2918, 0.8752, 0.7033], ["O", 0.366, 0.648, 0.6419], ["O", 0.5191, 0.5251, 0.9626], ["Be", 0.3043, 0.7087, 0.9318], ["O", 0.5633, 0.6471, 0.7949], ["Be", 0.3776, 0.5997, 0.7078], ["O", 0.9468, 0.0476, 0.7319], ["Be", 0.5576, 0.5042, 0.7872], ["Be", 0.6951, 0.6922, 0.8856], ["O", 0.2959, 0.5868, 0.7362], ["Be", 0.7075, 0.1839, 0.7582], ["Be", 0.9425, 0.9363, 0.7096], ["O", 0.8475, 0.2204, 0.6422], ["O", 0.156, 0.7235, 0.6933], ["O", 0.4703, 0.4629, 0.6399], ["Be", 0.3157, 0.9004, 0.8599], ["Be", 0.0969, 0.3366, 0.888], ["Be", 0.331, 0.3199, 0.6933], ["O", 0.7864, 0.9484, 0.7834], ["Be", 0.8804, 0.6009, 0.8931], ["Be", 0.1841, 0.0002, 0.8372], ["Be", 0.3193, 0.9963, 0.6523], ["Be", 0.8292, 0.8512, 0.6551], ["Be", 0.815, 0.501, 0.8131], ["O", 0.4156, 0.7784, 0.8249], ["O", 0.6699, 0.3177, 0.963], ["Be", 0.916, 0.3714, 0.6583], ["Be", 0.1226, 0.6901, 0.66], ["O", 0.8358, 0.7115, 0.6418], ["O", 0.9987, 0.7676, 0.9124], ["O", 0.1798, 0.3234, 0.6414], ["Be", 0.6244, 0.7834, 0.772], ["O", 0.1252, 0.6012, 0.8245], ["O", 0.7046, 0.7937, 0.7406], ["O", 0.6925, 0.0011, 0.8329], ["Ba", 0.7559, 0.2279, 0.8747], ["Be", 0.4433, 0.6485, 0.815], ["Be", 0.0907, 0.5735, 0.7881], ["O", 0.8406, 0.4147, 0.8381], ["Be", 0.4122, 0.0759, 0.7456], ["Be", 0.5693, 0.1576, 0.9487], ["O", 0.4849, 0.1231, 0.9188]]}, "definitions": "The barrier for holes is the channel's valence edge less the insulator's, and that for electrons is the insulator's conduction edge less the channel's. By our own rule, the glass's valence edge passes over one filled level for every 20 anions, which in oxides usually puts it 0.2 to 0.7 eV under the highest, and with nitrogen can put it further. Its conduction edge passes over up to as many empty levels that are spread over fewer than ten atoms.", "run_times": ["r²SCAN and HSE06 on the channel's crystal (8 atoms): 8 s on 16 vCPUs (Intel Xeon).", "melt, quench and vibrations of the glass with PET-MAD, 6 runs (142 atoms): 3,108 to 4,304 s each on 4 vCPUs (AMD EPYC).", "r²SCAN relaxation of the glass in the DFT code, 6 runs (142 atoms): 207 to 652 s each on 16 vCPUs (Intel Xeon).", "levels of the glass in the DFT code, once with HSE06 and twice with dielectric-dependent PBE0, 6 runs (142 atoms): 235 to 383 s each on 16 vCPUs (Intel Xeon).", "melt and quench of the insulator on the channel with PET-MAD, 10 runs (312 atoms): 708 to 2,829 s each on 16 vCPUs (AMD EPYC, Intel Xeon).", "r²SCAN relaxation of the stack in the DFT code, 10 runs (408 atoms): 236 to 445 s each on 16 vCPUs (Intel Xeon)."]}